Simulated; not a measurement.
{"formula": "BiSiTe3", "space_group": "R-3", "property": "point defect", "of": {"defect": "Se on Te's site"}, "method": {"name": "r²SCAN+rVV10 supercell at one k-point, searched from several starting structures in PBEsol, corrected for its size, and set against HSE06's band edges", "program": "VASP 6.6.1, with our DFT code for the band edges and the permittivity, and pydefect 0.10.1 for the correction"}, "notes": ["Charges from +2 to −2 were calculated, in a supercell of 50 atoms whose images lie 11.1 Å apart. There, at one mean-value k-point, away from Γ, VASP relaxed 15 defect structures with PBEsol, and then, with r²SCAN+rVV10, the best at each charge that the defect held. A relaxation stops, often at its first step in the second functional, once it is predicted to gain under 4 meV more in the first or 8 meV in the second, and that gain is counted. One that runs out of steps may have up to 50 meV left. The size correction (after Kumagai and Oba) uses a static permittivity of 10 to 33 by axis.", "An electron that might trap itself beside it wasn't sought. Only the nearest neighbours are listed, so longer bonds may be left out.", "The remaining notes are on the crystal's structure and ground state.", "The ground state's two gaps alone don't show whether spin–orbit coupling has inverted the bands.", "Without spin–orbit coupling, the gap in r²SCAN+rVV10 of a compound of Pb, Bi or Po can be far wider than the real one, as it is in PbTe and Bi₂Te₃.", "With spin–orbit coupling a gap in r²SCAN+rVV10 is usually too narrow, unless the bands are inverted, so it needn't be nearer the real one than the gap without."], "values": {"host_band_gap_eV": 1.24, "stable_charges": [0], "transition_levels": [], "formation_energy_with_fermi_level_at_valence_band_top_eV": {"0": 0.08, "-2": 3.07}, "formation_energy_with_fermi_level_in_mid_gap_eV": 0.08, "growth_for_these_energies": {"favours_the_defect": "most", "chemical_potentials_from_elements_at_0_K_eV": {"Se": -0.76, "Te": -0.29}, "in_equilibrium_with": ["elemental Si", "solid Bi₂Te₃ from the Materials Project", "solid SiSe₂ (structure by analogy)"]}}, "structure": {"cell": {"a": 7.302, "c": 21.84}, "sites": [["Bi", "6c", 0, 0, 0.1671], ["Si", "6c", 0, 0, 0.4471], ["Te", "18f", 0.002, 0.3272, 0.591]], "relaxed_in": "r²SCAN+rVV10", "starting_structure": "a calculated one from the Open Quantum Materials Database"}, "ground_state": {"method": "r²SCAN+rVV10", "program": "our DFT code", "energy_above_hull_meV_per_atom": 0, "magnetic_order": "none"}, "notes_on_the_results": {"notes": ["Aligned by the mean electrostatic potential, HSE06's valence-band top lies 0.16 eV below r²SCAN+rVV10's, and its conduction-band bottom 0.06 eV above r²SCAN+rVV10's, whose gap is 1.02 eV with the supercell's settings. These values leave out spin–orbit coupling, which narrows the ground state's gap by 0.73 eV. Unless it is said below, a deep level stays put while those edges move, so its depth changes by that edge's shift.", "The defect is neutral at every Fermi level, with no level in the gap. No negative state was found to be stable in the gap (though the crossing (0/−2) lies only 0.26 eV inside the conduction band).", "At a charge of 0, it has 1 Si at 2.30 Å, where Te had 1 Si at 2.52 Å.", "At a charge of −2 it or the atoms near it can rearrange, but the best such structure that was found misses being stable by 0.51 eV where it comes nearest: it has 1 Si at 2.55 Å and 2 Bi at 2.77 to 2.85 Å, where Te had 1 Si at 2.52 Å, and lies 0.5 Å off the site, and 2 Si atoms have moved 0.7 to 0.8 Å off their sites."], "on_the_method": {"known_error": "This sort of defect wasn't checked systematically, but donors' levels deeper than 0.1 eV were 0.4 eV from measured ones on average, and anion vacancies' 0.6 eV; formation energies were 0.5 eV off for Schottky and Frenkel pairs, nearly all in halides, and a like calculation of neutral oxygen vacancies was 0.8 eV off."}}, "run_times": {"this_property": ["Our DFT code, r²SCAN single point, 2 runs (10 atoms): 7 s (32 k-points) and 12 s (5×5×5 k-mesh) on 4 vCPUs (AMD EPYC).", "Our DFT code, r²SCAN single point with band energies, 3 runs (10 atoms): from 7 s (32 k-points, bands at 4 k-points) to 21 s (32 k-points, bands at 51 k-points) on 4 vCPUs (AMD EPYC), summing to 38 s.", "Our DFT code, HSE06 single point with band energies (10 atoms, 4×4×4 k-mesh, bands at 2 k-points): 1.7 min on 16 vCPUs (AMD EPYC).", "Our DFT code, r²SCAN DFPT Γ-point phonons, permittivity and Born charges with their ground state (10 atoms, 81 k-points, further k-points of its own for the field's response): 97 s on 16 vCPUs (AMD EPYC).", "pydefect, finite-size charge corrections, 13 runs: 2 to 3 s each on 4 vCPUs (AMD EPYC), summing to 28 s.", "Its runs, timed or not, include those on the perfect crystal, and any on an element, but not those behind its hull of competing phases."]}}